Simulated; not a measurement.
{"formula": "In3AlP4", "space_group": "P-43m", "property": "point defect", "of": {"defect": "Mn on In's site"}, "method": {"name": "r²SCAN supercell at one k-point, searched from several starting structures in PBEsol, corrected for its size, and set against HSE06's band edges", "program": "VASP 6.6.1, with our DFT code for the band edges and the permittivity, and pydefect 0.10.1 for the correction", "known_error": "Twenty-nine levels of Ti to Cu, nearly all in tetrahedral semiconductors, were 0.2 eV from measured ones on average, but both in gaps of over 3.5 eV were 0.8 too high; formation energies were 0.5 eV off for Schottky and Frenkel pairs, nearly all in halides, and a like calculation of neutral oxygen vacancies was 0.8 eV off."}, "notes": ["Where Mn has a partly filled d or f shell, its levels are less sure, since r²SCAN misplaces such a shell.", "The remaining notes are on the crystal's structure and ground state.", "The gap in r²SCAN is typically 20 to 30% too narrow, by our tests."], "caution": "Some of these results are doubtful; see the notes after them.", "structure": {"cell": {"a": 5.793}, "sites": [["In", "3c", 0, 0.5, 0.5], ["Al", "1a", 0, 0, 0], ["P", "4e", 0.2386, 0.2386, 0.2386]], "relaxed_in": "r²SCAN", "starting_structure": "a calculated one from the Alexandria database"}, "values": {"host_band_gap_eV": 2.0, "stable_charges": [1, 0, -1], "transition_levels": [{"charges": "+1/0", "above_valence_band_eV": 0.02, "below_conduction_band_eV": 1.98}, {"charges": "0/-1", "above_valence_band_eV": 0.61, "below_conduction_band_eV": 1.4}], "formation_energy_with_fermi_level_at_valence_band_top_eV": {"+2": 1.45, "+1": 1.15, "0": 1.18, "-1": 1.78, "-2": 4.72}, "formation_energy_with_fermi_level_in_mid_gap_eV": 0.78, "growth_for_these_energies": {"favours_the_defect": "most", "chemical_potentials_from_elements_at_0_K_eV": {"Mn": -0.54, "In": -0.18}, "in_equilibrium_with": ["the phases into which the crystal would decompose, in its place", "solid AlP from the Materials Project", "solid MnP from the Materials Project"]}, "unpaired_electrons": {"+1": 3, "0": 4, "-1": 5}, "capture_of_a_carrier": {"charge_before": 0, "captures": "electron", "zero_phonon_line_eV": 1.4, "relaxation_energy_eV": null, "mean_phonon_energy_meV": null, "huang_rhys_factor": null, "classical_barrier_to_nonradiative_capture_eV": null, "emission_peak_if_radiative_eV": null, "emission_width_at_300_K_eV": null}}, "ground_state": {"method": "r²SCAN", "program": "our DFT code", "energy_above_hull_meV_per_atom": 9, "magnetic_order": "none"}, "notes_on_the_results": {"notes": ["Charges from +4 to −4 were calculated, in a supercell of 48 atoms whose images lie 10.0 Å apart. There, at one mean-value k-point, away from Γ, VASP relaxed 43 defect structures with PBEsol, and then, with r²SCAN, the best at each charge that the defect held. A relaxation stops, often at its first step in the second functional, once it is predicted to gain under 4 meV more in the first or 8 meV in the second, and that gain is counted. One that runs out of steps may have up to 50 meV left. The size correction (after Kumagai and Oba) uses a static permittivity of 11.7.", "Aligned by the mean electrostatic potential, HSE06's valence-band top lies 0.25 eV below r²SCAN's, and its conduction-band bottom 0.06 eV above r²SCAN's, whose gap is 1.69 eV with the supercell's settings. Unless it is said below, a deep level stays put while those edges move, so its depth changes by that edge's shift.", "At a charge of +1, with three unpaired electrons and 85% of the atoms' spin on one Mn, it has 4 P at 2.37 Å, where In had 4 P at 2.55 Å. At a charge of 0, with four unpaired electrons and 93% of the atoms' spin on one Mn, it has 4 P at 2.39 Å, where In had 4 P at 2.55 Å. At a charge of −1, with five unpaired electrons and 95% of the atoms' spin on one Mn, it has 4 P at 2.44 Å, where In had 4 P at 2.55 Å.", "These energies put the crystal 9 meV per atom above its competing phases of other formulas, which is within the functional's error, so it is taken as level with them, which narrows the chemical potentials' range or fixes them.", "At a charge of 0 the defect can capture an electron from the conduction-band bottom, which frees 1.40 eV. The energy that the atoms then give to phonons is too sensitive to the small forces that were left on the initial structure, so it isn't given, and nor is what follows from it. Any error in HSE06's gap passes into these energies. Transitions within Mn's own d or f shells weren't calculated.", "These numbers aren't settled, and are only for information. With the Fermi level at the valence-band top, the formation energy came out at 4.34 eV at a charge of +4.", "Elemental Mn is taken as antiferromagnetic, body-centred cubic δ-Mn. That came out below α-Mn, the real form at room temperature, in the collinear magnetic orders that we calculated. With the Fermi level less than 0.22 eV below the conduction-band bottom its energy is below zero, so it would form until it had pushed the Fermi level back.", "At a charge of +2 and −2, where it isn't stable, the last carriers may be the band's own, which only so small a cell holds near the defect. The level (+1/0) lies inside r²SCAN's own valence band, and would leave the gap if it moved with that edge to HSE06's. The level (+1/0) lies so near the valence-band top that the charge +1 may not be stable. Only the nearest neighbours are listed, so longer bonds may be left out."]}, "run_times": {"this_property": ["Our DFT code, r²SCAN single point (8 atoms, 54 k-points): 5 s on 4 vCPUs (AMD EPYC).", "Our DFT code, HSE06 single point with band energies (8 atoms, 54 k-points, bands at 1 k-point): 16 s on 16 vCPUs (AMD EPYC).", "Our DFT code, r²SCAN single point with band energies (8 atoms, 5×5×5 k-mesh, bands at 4 k-points): 6 s on 4 vCPUs (AMD EPYC).", "Our DFT code, r²SCAN DFPT Γ-point phonons, permittivity and Born charges with their ground state (8 atoms, 5×5×5 k-mesh, further k-points of its own for the field's response): 20 s on 16 vCPUs (AMD EPYC).", "pydefect, finite-size charge corrections, 47 runs: 1 to 3 s each on 4 vCPUs (AMD EPYC), summing to 2.0 min.", "Its runs, timed or not, include those on the perfect crystal, and any on an element, but not those behind its hull of competing phases."]}}